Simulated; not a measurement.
{"material": "amorphous Si₉₄B₆ oxynitride with 82% N", "family": "silicate glasses and oxynitrides", "design": {"base": "Si", "second": "B", "second_percent": 6, "third": null, "third_percent": 0, "fourth": null, "fourth_percent": 0, "nitrogen": 82}, "nominal_atomic_percent": {"B": 2.5, "N": 47.79, "O": 10.49, "Si": 39.21}, "method": "One cell of this glass, which learned potentials quenched from the melt and DFT then relaxed. One cell's values scatter about the glass's. Springs kept the hot anions from pairing. So fast a quench leaves more disorder than a real glass has, and the composition may really crystallise or unmix. VASP then calculated the cells in r²SCAN+rVV10 at one k-point, without spin. A cell counts as relaxed if no force is over 0.15 eV/Å. A learned potential proposes how the ions follow a strain or a field, and directions in which it slides are pinned. That can leave one cell's modulus a fifth too high. The moduli are Voigt's averages, an upper bound. Neighbours are counted within 1.32 times the cation's usual distance to its three nearest anions, and their means are over the cations. The mean bond length averages each kind of bond's median. The formation energy is from the elements' crystals and molecules, whose runs had their own cutoff and k-meshes, with no correction. The electrons' responses are plain r²SCAN's. The spectrum is of independent electrons on a finer mesh, with the empty bands raised by HSE06's shift. Tauc's line is fitted where α is 30,000 to 200,000 per cm, and no gap is given where it ends well below the cells' lowest transitions. The index is at 633 nm, from ε∞ in a finite field, with that spectrum's dispersion.", "check_against_measurements": {"summary": "Against measurements on dense films and bulk glasses of oxides and oxynitrides, this method's mean error, and its root-mean-square error in a change, were: density 1% low and 5% (45 cases); Young's modulus 18% low and 21% (29 cases); index 1% high and 3% (34 cases); dielectric constant κ 3% low and 37% (76 cases); Tauc gap 13% low and 23% (31 cases, and 1 with no value). Over amorphous materials of all sorts, they were 1% high and 2% for 50 bond lengths, and 1% high and 13% for 53 coordination numbers. No formation energy or thermal conductivity was compared.", "properties": {"density": {"bar": "met", "least_change_taken_as_resolved": "12%"}, "Young's modulus": {"bar": "missed, with an error in a change of 21% (23% among films), against a bar of 11% and 64% for predicting no change", "least_change_taken_as_resolved": "26%"}, "refractive index": {"bar": "missed, with an error in a change of 4.1% among films, against a bar of 3.5% and 19% for predicting no change", "least_change_taken_as_resolved": "7%"}, "dielectric constant κ": {"bar": "missed, with an error in a change of 37% (45% among films), against a bar of 15% and 90% for predicting no change", "least_change_taken_as_resolved": "45%"}, "Tauc gap": {"bar": "missed, with an error in a change of 23%, against a bar of 9% and 39% for predicting no change", "least_change_taken_as_resolved": "26%"}, "mean bond length": {"bar": "missed, with an error in a change of 2.7% among films, against a bar of 2% and 22% for predicting no change", "least_change_taken_as_resolved": "4%"}, "mean coordination number": {"bar": "missed, with an error in a change of 13% (15% among films), against a bar of 10% and 69% for predicting no change", "least_change_taken_as_resolved": "17%"}}}, "atoms_in_the_cell": {"B": 3, "N": 47, "O": 10, "Si": 38}, "density_g_per_cm3": 2.898, "youngs_modulus_gpa": 216.007, "mean_coordination": 3.951, "mean_bond_length_angstrom": 1.713, "formation_energy_ev_per_atom": -1.339, "static_dielectric_constant": 7.328, "refractive_index": 1.937, "tauc_gap_ev": 4.776, "bulk_modulus_gpa": 138.089, "shear_modulus_gpa": 87.149, "electronic_dielectric_constant": 3.658, "hse06_gap_between_levels_at_gamma_ev": 4.255, "failures": [], "structure_from_the_learned_potential": {"cubic_cell_side_angstrom": 10.33, "positions_angstrom": {"B": [[7.161, 3.773, 1.265], [8.594, 8.358, 9.223], [0.457, 2.438, 3.761]], "N": [[4.901, 3.12, 7.356], [6.984, 3.006, 2.599], [7.161, 2.045, 8.172], [5.858, 3.704, 5.069], [5.194, 0.855, 1.188], [0.783, 8.666, 6.532], [7.38, 0.175, 2.552], [9.556, 8.699, 10.225], [2.923, 7.259, 3.477], [6.966, 5.065, 7.238], [4.291, 6.218, 1.374], [5.785, 3.855, 0.742], [4.126, 5.47, 6.966], [9.156, 4.052, 8.636], [4.44, 2.641, 3.078], [4.799, 6.478, 9.46], [8.341, 6.976, 8.79], [8.461, 4.001, 0.821], [3.466, 4.112, 9.572], [5.436, 10.267, 7.485], [7.879, 9.482, 8.542], [1.213, 10.026, 9.001], [1.987, 0.494, 6.5], [5.95, 7.707, 7.474], [0.5, 2.372, 5.213], [0.076, 5.491, 2.667], [8.305, 1.081, 4.642], [0.153, 6.805, 4.654], [3.686, 9.148, 5.119], [6.509, 8.85, 4.918], [1.657, 2.53, 2.978], [2.976, 9.973, 2.457], [2.198, 2.904, 7.796], [0.523, 3.332, 0.474], [9.58, 0.804, 7.157], [0.808, 7.987, 2.035], [3.237, 2.7, 5.21], [10.177, 5.937, 0.079], [3.56, 9.084, 0.06], [0.516, 0.33, 1.447], [6.119, 8.766, 0.036], [5.357, 8.549, 2.551], [5.716, 6.018, 3.713], [5.577, 0.826, 4.938], [9.232, 1.279, 9.793], [2.536, 1.633, 0.535], [9.752, 2.325, 2.775]], "O": [[4.275, 1.49, 9.125], [8.186, 4.93, 4.142], [0.169, 6.15, 7.486], [8.047, 7.292, 3.221], [3.036, 4.826, 3.411], [3.281, 8.094, 7.889], [1.098, 9.63, 4.109], [8.503, 7.222, 6.216], [8.526, 3.171, 6.194], [1.614, 7.483, 9.737]], "Si": [[6.22, 9.095, 8.553], [10.286, 10.273, 10.242], [0.673, 10.177, 7.386], [5.43, 2.459, 1.782], [9.317, 1.819, 5.79], [0.363, 7.501, 0.447], [10.034, 4.689, 1.227], [1.207, 6.806, 3.246], [4.865, 2.328, 4.739], [3.772, 8.796, 3.391], [5.454, 1.649, 8.0], [8.36, 0.791, 8.377], [9.176, 6.149, 3.719], [2.979, 3.226, 3.599], [8.263, 1.68, 3.011], [1.991, 9.468, 5.482], [10.184, 7.246, 6.277], [5.185, 9.709, 5.826], [7.406, 6.759, 7.37], [5.523, 4.468, 6.546], [7.896, 3.619, 7.59], [6.178, 9.814, 1.488], [1.972, 2.16, 6.212], [9.601, 5.746, 8.819], [6.663, 4.497, 3.842], [6.49, 7.622, 3.652], [9.38, 3.004, 9.997], [2.943, 2.443, 9.435], [3.551, 0.277, 0.94], [4.048, 6.039, 3.036], [7.007, 0.056, 4.291], [3.49, 4.075, 7.837], [1.293, 9.588, 2.487], [4.715, 7.696, 0.416], [1.047, 2.033, 1.489], [4.594, 5.067, 0.105], [4.445, 6.914, 7.88], [2.433, 8.739, 9.171]]}}, "structure_relaxed_by_dft": {"cubic_cell_side_angstrom": 10.319, "positions_angstrom": {"B": [[7.149, 3.774, 1.258], [8.58, 8.345, 9.226], [0.452, 2.452, 3.755]], "N": [[4.887, 3.118, 7.335], [6.979, 2.998, 2.602], [7.137, 2.043, 8.169], [5.853, 3.702, 5.052], [5.207, 0.846, 1.169], [0.774, 8.661, 6.535], [7.383, 0.167, 2.553], [9.538, 8.691, 10.229], [2.94, 7.25, 3.475], [6.946, 5.061, 7.235], [4.313, 6.221, 1.365], [5.775, 3.856, 0.736], [4.108, 5.464, 6.94], [9.139, 4.048, 8.623], [4.432, 2.597, 3.077], [4.755, 6.481, 9.428], [8.325, 6.965, 8.784], [8.451, 3.995, 0.828], [3.452, 4.116, 9.555], [5.425, 10.255, 7.484], [7.866, 9.465, 8.534], [1.203, 10.032, 8.997], [1.977, 0.501, 6.487], [5.937, 7.697, 7.454], [0.492, 2.386, 5.21], [0.102, 5.476, 2.675], [8.318, 1.07, 4.633], [0.17, 6.78, 4.664], [3.686, 9.136, 5.125], [6.511, 8.835, 4.922], [1.653, 2.547, 2.98], [2.983, 9.963, 2.446], [2.18, 2.909, 7.79], [0.525, 3.326, 0.466], [9.564, 0.816, 7.157], [0.824, 7.971, 2.032], [3.233, 2.697, 5.207], [10.164, 5.931, 0.086], [3.556, 9.082, 0.04], [0.513, 0.327, 1.454], [6.102, 8.748, 0.037], [5.367, 8.549, 2.572], [5.73, 6.014, 3.699], [5.588, 0.822, 4.951], [9.203, 1.274, 9.794], [2.532, 1.64, 0.551], [9.748, 2.316, 2.754]], "O": [[4.246, 1.499, 9.109], [8.191, 4.914, 4.13], [0.169, 6.139, 7.48], [8.066, 7.283, 3.219], [3.062, 4.814, 3.381], [3.264, 8.097, 7.861], [1.112, 9.584, 4.108], [8.492, 7.21, 6.207], [8.49, 3.165, 6.18], [1.606, 7.484, 9.719]], "Si": [[6.206, 9.083, 8.546], [10.267, 10.262, 10.24], [0.667, 10.177, 7.382], [5.425, 2.445, 1.782], [9.306, 1.824, 5.789], [0.362, 7.495, 0.452], [10.027, 4.682, 1.233], [1.223, 6.802, 3.252], [4.864, 2.319, 4.746], [3.779, 8.801, 3.393], [5.432, 1.647, 7.989], [8.338, 0.788, 8.372], [9.188, 6.131, 3.721], [2.986, 3.219, 3.594], [8.255, 1.676, 3.004], [1.993, 9.451, 5.491], [10.175, 7.238, 6.274], [5.185, 9.688, 5.831], [7.394, 6.749, 7.363], [5.509, 4.465, 6.526], [7.878, 3.615, 7.584], [6.182, 9.789, 1.489], [1.956, 2.17, 6.205], [9.59, 5.739, 8.814], [6.666, 4.486, 3.834], [6.505, 7.616, 3.652], [9.366, 2.996, 9.981], [2.911, 2.453, 9.438], [3.554, 0.282, 0.93], [4.064, 6.04, 3.028], [7.016, 0.049, 4.298], [3.477, 4.071, 7.821], [1.3, 9.572, 2.483], [4.689, 7.691, 0.39], [1.032, 2.034, 1.503], [4.587, 5.072, 0.091], [4.424, 6.915, 7.842], [2.42, 8.742, 9.148]]}}, "run_times": ["melt and quench on the learned potential PET-MAD-S 1.6, 6 runs (96 to 103 atoms): 3,073 to 3,373 s each on 4 vCPUs (Intel Xeon).", "r²SCAN+rVV10 relaxation in VASP, 6 runs (96 to 103 atoms): 195 to 300 s each on 16 vCPUs (AMD EPYC, Intel Xeon).", "r²SCAN response to a field in VASP, 4 runs (96 to 103 atoms): 607 to 1,032 s each on 16 vCPUs (AMD EPYC).", "r²SCAN+rVV10 force constants in VASP, 4 runs (96 to 103 atoms): 347 to 510 s each on 16 vCPUs (AMD EPYC, Intel Xeon).", "r²SCAN+rVV10 elastic constants in VASP, 6 runs (96 to 103 atoms): 459 to 872 s each on 16 vCPUs (AMD EPYC, Intel Xeon).", "HSE06 levels in VASP, 4 runs (96 to 103 atoms): 91 to 118 s each on 16 vCPUs (AMD EPYC, Intel Xeon).", "r²SCAN optical spectrum in VASP, 4 runs (96 to 103 atoms): 324 to 486 s each on 16 vCPUs (AMD EPYC, Intel Xeon)."]}